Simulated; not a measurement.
{"step": "MoCp(CO)2(NO)* + O* → Mo(CO)2(NO)* + cyclo[CH(O)CHCHCHCH]*", "abbreviations": {"Cp": "cyclopentadienyl, C5H5"}, "face": "Mo(321)", "about": "Part of a network of reactions for the thermal atomic layer deposition of Mo on itself. The slab was cut from the crystal at rev-vdW-DF2's lattice (a = 3.149 Å), and is 8.2 Å thick, with its lowest 45% of atoms held. It has narrow (110) terraces, between close-packed steps. In rev-vdW-DF2's tests of this slab with Cl, CO and an adatom, a finer k-mesh than the energies' moved an energy of adsorption by up to 0.02 eV (0.9%), a wider cell (where the site was the same) by 0.010 eV (0.5%), and more held layers by 0.007 eV (0.4%), where the percentages are of those energies' mean size.", "method": "Plane-wave PAW DFT in our DFT code. rev-vdW-DF2 made the structures and vibrations, from starts that learned potentials proposed, and r²SCAN+rVV10, optB88-vdW and RPBE are single points on those structures. optB88-vdW is close kin to rev-vdW-DF2, so their agreement shows little, and RPBE has no dispersion, so it binds large fragments too weakly. A star marks what is adsorbed. Each fragment is alone in its cell on a clean face, where a film that grows is crowded and rough. Energies are electronic, with no zero-point energy unless they say so. The slab is Mo99, with its lowest 45 atoms held, in a cell of 1.67 nm² by 27.5 Å, with a dipole correction. Its k-mesh is 2×2 shifted for structures and 2×2 shifted for energies, which are extrapolated from a Gaussian smearing of 0.2 eV. Each energy had a search for lower electronic states. rev-vdW-DF2's also tested for a magnet, and the other methods have spin only where it found one. Wavenumbers are with the slab held still, so by the reduced mass the stretch of a bond to one of its atoms is too low, by up to about half where that atom is much the lighter. Reactants and products are each at their lowest found, and apart, from runs that aren't among those timed here. For a metal complex that any cycle doses, a whole silane, H2, O2, O3 and N2O, that is only among the forms in which it lands from the gas. Atoms count as bonded within 1.22 times the sum of their covalent radii plus 0.1 Å, and hollows of different stacking aren't told apart.", "search": "The learned potential PET-MAD began 64 scans, and refined the lowest. Another learned potential climbed from 32 copies of the lowest tops. DFT tried 1 of the lowest paths, and a lower one may exist. Moves between sites and conformers are taken to be faster than the step. One calculator jumped between all these structures, which is the likely cause of any warning on its trajectory's energy.", "known_errors": ["Against 15 barriers of small molecules on Ru, Rh, Ir and NiAl, derived from measurements (three are those of functionals that match molecular beams, one of them RPBE), the mean absolute error was 0.41 eV (46% of the mean size) in rev-vdW-DF2, 0.50 (55%) in r²SCAN+rVV10, 0.35 (39%) in optB88-vdW and 0.16 (18%) in RPBE. On average rev-vdW-DF2 put the 7 from the gas 0.56 eV (77%) too low, the 5 splittings on the surface 0.29 eV (31%) too low and the 3 recombinations 0.28 eV (22%) too high. In rev-vdW-DF2, 29 differences between them of over 0.2 eV (0.87 on average) were 58% off, and 86% had the right sign. So rev-vdW-DF2 missed our pass mark (0.2 eV and 25%, with differences under 50% off and 85% right in sign). RPBE met it. Trends between faces are barely tested. No measured case had a halogen, a precursor or a large ligand, or was on Mo or a silicide.", "In all 26 whole reactions that were checked against tabulated enthalpies (of metal halides, carbonyls and RuO₄), all four methods put the way from the gaseous precursor to the film too far uphill, by a mean 1.6 to 1.9 eV a molecule (47% to 57% of the mean size). Their spread doesn't show this error, and how it's shared among the steps is unknown.", "A random 162 steps were searched again on PET-MAD alone, about three times as hard and from another seed. In rev-vdW-DF2 its top was over 0.1 eV lower (about 14% of a typical barrier) in 24, and that much higher in 11. Only 10 of the lower ones were converged saddles that lead to the products, and those were at most 0.5 eV lower.", "As a test of the program alone, VASP made r²SCAN+rVV10 single points on the same structures for 1099 steps of smaller fragments without spin. Its barriers differed from our DFT code's by a mean 0.004 eV (0.6% of their mean size), and by at most 0.03."], "outcome": "On the lowest proposed path DFT couldn't converge this step's saddle, so the barrier is only an estimate, which may be too high or too low. The top is no stationary point: DFT relaxed it with its reacting coordinates held where PET-MAD's path was highest, and with springs on any other bond within the adsorbate that was about to part. Its distances from the slab were held too, as a first relaxation slid away from that point or was otherwise unsound. ", "reaction_energy_eV": {"rev-vdW-DF2": 1.11, "r²SCAN+rVV10": 1.08, "optB88-vdW": 1.29, "RPBE": 1.22, "range": "0.21 eV, 18% of their mean size (0.21 eV without RPBE)", "signs": "agree"}, "in_rev-vdW-DF2": {"apart": {"MoCp(CO)2(NO)*": "Mo to 5 Mo; C to 3 Mo; O to 2 Mo (×3); C to 4 Mo; N to 3 Mo", "O*": "O to 3 Mo", "Mo(CO)2(NO)*": "Mo to 6 Mo; C to 3 Mo; O to 2 Mo (×3); C to 4 Mo; N to 2 Mo", "cyclo[CH(O)CHCHCHCH]*": "O to 2 Mo; C to 1 Mo (×2); C to 2 Mo (×3)"}, "at_the_top": {"bonds_to_the_slab_Å": {"Mo1–Mo(s)": [2.56, 2.62, 2.91, 2.93], "C2–Mo(s)": [2.41], "C10–Mo(s)": [2.49], "H11–Mo(s)": [2.04], "C12–Mo(s)": [2.15, 2.26, 2.48], "O13–Mo(s)": [2.22, 2.36, 2.53], "C14–Mo(s)": [2.17, 2.25, 2.5], "O15–Mo(s)": [2.15], "N16–Mo(s)": [2.04, 2.53], "O17–Mo(s)": [2.11, 2.24], "O18–Mo(s)": [2.05, 2.08, 2.1]}, "own_bonds_Å": {"C2–C4": 1.45, "C4–C6": 1.4, "C6–C8": 1.4, "C2–C10": 1.46, "C8–C10": 1.45, "Mo1–C12": 2.08, "C12–O13": 1.35, "Mo1–C14": 2.19, "C14–O15": 1.27, "Mo1–N16": 1.95, "N16–O17": 1.4}, "bader_charge_e": -3.83, "bader_charges_e": {"Mo1": 0.98, "C2": -0.23, "C4": -0.04, "C6": -0.04, "C8": -0.05, "C10": -0.01, "C12": -0.23, "O13": -1.09, "C14": 0.06, "O15": -1.09, "N16": -0.56, "O17": -0.67, "O18": -0.99}, "work_function_eV": {"clean": 4.46, "with_it": 4.55}, "d_band_centre_of_the_bonded_atoms_when_clean_eV": -0.18, "largest_move_of_a_slab_atom_Å": 0.29, "wavenumbers_cm-1": "389i 22 38 58 83 88 131 144 153 165 166 211 242 251 259 270 305 308 341 344 354 372 383 407 450 484 541 544 570 629 694 734 786 794 864 866 884 925 1010 1044 1047 1082 1098 1175 1242 1293 1323 1392 1408 2620 3020 3108 3120 3135"}}, "notes": ["Whatever has over nine atoms other than H is in a wider cell than the rest. Each energy is taken against its own cell's clean slab."], "run_times": ["a search for a fragment's poses with the learned potential PET-MAD (116 atoms): 891 s on 16 vCPUs (AMD EPYC).", "a search for a step's saddles with the learned potential PET-MAD (117 atoms): 4,119 s on 16 vCPUs (Intel Xeon).", "rev-vdW-DF2 search for a saddle and its ends in our DFT code, with the learned potential PET-MAD choosing the steps (117 atoms): 3,253 s on 16 vCPUs (AMD EPYC).", "rev-vdW-DF2 relaxation of a slab in our DFT code (99 atoms): 82 s on 16 vCPUs (AMD EPYC).", "rev-vdW-DF2 single point on a slab in our DFT code, with a search for lower electronic states, 3 runs (99 to 117 atoms): 55 to 2,112 s each on 16 vCPUs (AMD EPYC, Intel Xeon).", "r²SCAN+rVV10 single point on a slab in our DFT code, with a search for lower electronic states, 2 runs (99 to 117 atoms): 239 to 282 s each on 16 vCPUs (AMD EPYC).", "optB88-vdW single point on a slab in our DFT code, with a search for lower electronic states, 2 runs (99 to 117 atoms): 98 to 105 s each on 16 vCPUs (AMD EPYC).", "RPBE single point on a slab in our DFT code, with a search for lower electronic states, 2 runs (99 to 117 atoms): 40 to 132 s each on 16 vCPUs (AMD EPYC, Intel Xeon).", "searches for saddles and their ends with a learned potential, and not DFT (117 atoms): 23 s on one shared H100.", "rev-vdW-DF2 relaxation of a held top in our DFT code, with the learned potential PET-MAD choosing the steps (117 atoms): 273 s on 16 vCPUs (Intel Xeon).", "rev-vdW-DF2 force constants of an adsorbate by finite differences in our DFT code, 3 runs (117 atoms): 1,694 to 2,208 s each on 16 vCPUs (AMD EPYC)."]}